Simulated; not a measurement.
{"formula": "TlCuZrSe2S", "space_group": "Cmcm", "property": "spin–orbit splittings at the band edges", "method": {"name": "r²SCAN with spin–orbit coupling", "program": "dft", "known_error": "In our tests on 11 semiconductors with no atom heavier than tellurium, r²SCAN's split-off energies were typically 5% under the measured ones (in Carrier and Wei, arXiv:cond-mat/0403409), while its gaps are usually too narrow, and its spin splittings have had only one test against measurement (Sakano et al., arXiv:1205.3005)."}, "notes": ["The bands, and so the gap, were made self-consistent with spin–orbit coupling, with no atom moved.", "The crystal has an inversion, which with time reversal keeps every level twofold, so no band's spins are split.", "The remaining notes are on the crystal's structure and ground state.", "r²SCAN puts Cu's and Ag's filled d levels too high, so such a compound's gap is typically 0.6 to 1.1 eV too narrow, and can close."], "values": {"r²SCAN_gap_without_the_coupling_eV": 0.67, "r²SCAN_gap_with_the_coupling_eV": 0.65, "valence_top_at": "Γ", "conduction_bottom_at": "Γ", "valence_spin_splitting_meV": 0, "valence_spin_splitting_coefficient_α_eV_Å": 0, "conduction_spin_splitting_meV": 0, "conduction_spin_splitting_coefficient_α_eV_Å": 0}, "structure": {"cell": {"a": 3.831, "b": 14.535, "c": 9.926}, "sites": [["Tl", "4c", 0, 0.2625, 0.25], ["Cu", "4c", 0, 0.5342, 0.25], ["Zr", "4a", 0, 0, 0], ["Se", "8f", 0, 0.372, 0.5496], ["S", "4c", 0, 0.9439, 0.25]], "relaxed_in": "r²SCAN", "starting_structure": "a calculated one from the Open Quantum Materials Database"}, "ground_state": {"method": "r²SCAN", "program": "dft", "energy_above_hull_meV_per_atom": 0, "magnetic_order": "none"}, "notes_on_the_results": {"notes": ["Without the coupling, neither edge is a threefold level that lies clear of the other bands, so no split-off energy is given."]}, "run_times": {"this_property": ["r²SCAN+SOC single point with band energies (12 atoms, 81 k-points, with a search for the band edges over many further k-points): 24 s on 16 vCPUs (Intel Xeon)."]}}